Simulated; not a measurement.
{"formula": "MgInGa", "space_group": "F-43m", "property": "plasma frequency and Fermi velocity", "method": {"name": "r²SCAN", "program": "The DFT code and BoltzTraP2 26.3.1", "known_error": "In our tests on 28 metals, its plasma frequencies missed the measured ones by 13% in the median and were mostly too high, most of all in the magnets Fe and FeSn, at 1.7 and 2.6 times the measured."}, "notes": ["BoltzTraP2 interpolated the bands from 256 irreducible k-points. The sums over the Fermi surface are at 300 K, without spin–orbit coupling. The plasma frequency is Drude's, unscreened. All electrons are taken to have one mean free path λ, which isn't calculated. Correlations that make electrons heavier are left out."], "values": {"plasma_frequency_eV": 4.6, "rms_fermi_velocity_1e5_m_per_s": 9.62, "resistivity_times_mean_free_path_1e-16_ohm_m2": 23.5}, "structure": {"cell": {"a": 6.47}, "sites": [["Mg", "4a", 0, 0, 0], ["In", "4b", 0.5, 0.5, 0.5], ["Ga", "4c", 0.25, 0.25, 0.25]], "relaxed_in": "r²SCAN", "starting_structure": "a calculated one from the Alexandria database"}, "ground_state": {"method": "r²SCAN", "program": "dft", "energy_above_hull_meV_per_atom": 0, "magnetic_order": "none"}, "notes_on_the_results": {"notes": ["On their own k-mesh, these sums have 0.20 states per eV and atom at the Fermi level."]}, "run_times": {"this_property": ["r²SCAN single point with band energies, 5 runs (3 atoms, 9×9×9 k-mesh): from 6 s (bands at 47 k-points) to 11 s (bands at 320 k-points) on 4 vCPUs (AMD EPYC), summing to 44 s.", "BoltzTraP2, band interpolation and Boltzmann transport, 3 runs (3 atoms, 5 bands): from 10 s (104 irreducible k-points) to 11 s (47 irreducible k-points) on 4 vCPUs (Intel Xeon), summing to 31 s.", "Together these used 5.0 vCPU-minutes."]}}